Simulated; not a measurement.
{"formula": "Mg3Zr2In3", "space_group": "Pmmm", "property": "relaxed structure and formation energy", "method": {"name": "r²SCAN", "program": "dft", "known_error": "On alloys and other crystals with few anions or none in our tests, it missed measured formation enthalpies by 0.05 eV per atom and volumes by 1.5% on average. Its competing phases and elements may have used one too. Put on one zero, their energies agreed within 0.13 meV per atom in nine of ten, but about one magnetic run in fifty ended in another state."}, "notes": ["A learned potential took the relaxation's first steps, and DFT finished it. No distortion of lower symmetry was looked for, except any that an order of spins or orbitals brings, so the crystal may be unstable against one.", "The hull is built from a list of measured and predicted phases of these elements, in the same method. Most of those were relaxed by a learned potential and then loosely by DFT, which in a few left the potential's cell as it was.", "In our tests the cohesive energies of 22 transition metals missed by 0.4 eV per atom on average, and a compound carries its elements' errors in proportion.", "The states at the Fermi level are averaged over about 0.1 eV.", "A label such as Mg1 counts that element's sites, in the structure's order.", "The formation energy is relative to hcp Mg, ω-Zr (lower in r²SCAN than its usual form) and tetragonal In."], "structure": {"cell": {"a": 4.416, "b": 4.465, "c": 8.687}, "sites": [["Mg", "1a", 0, 0, 0], ["Mg", "2s", 0.5, 0, 0.2465], ["Zr", "2r", 0, 0.5, 0.2544], ["In", "1c", 0, 0, 0.5], ["In", "1f", 0.5, 0.5, 0], ["In", "1h", 0.5, 0.5, 0.5]], "relaxed_in": "r²SCAN", "before_relaxation": {"source": "a calculated one from the Alexandria database", "space_group": "Pmmm", "cell": {"a": 4.428, "b": 4.491, "c": 8.718}, "sites": [["Mg", "1a", 0, 0, 0], ["Mg", "2s", 0.5, 0, 0.2464], ["Zr", "2r", 0, 0.5, 0.2538], ["In", "1c", 0, 0, 0.5], ["In", "1f", 0.5, 0.5, 0], ["In", "1h", 0.5, 0.5, 0.5]]}}, "values": {"formation_energy_eV_per_atom": -0.329, "energy_above_hull_meV_per_atom": 9, "cohesive_energy_eV_per_atom": 3.29, "band_gap_eV": 0.0, "states_at_fermi_level_per_eV_per_atom": 0.37, "unenhanced_sommerfeld_coefficient_mJ_per_K2_per_mol_of_atoms": 0.86, "density_g_per_cm3": 5.82, "volume_Å3_per_atom": 21.41, "magnetic_order": "none", "dimensions_of_bonding": 3, "is_polar": false, "nearest_neighbours_Å": {"Zr–In": 3.07, "Mg–Mg": 3.08, "Mg–In": 3.09}, "neighbours": {"Mg1": "4 Mg at 3.08 Å, 4 In at 3.14 Å and 4 Zr at 3.14 Å [cuboctahedron]", "Mg2": "2 Mg at 3.08 Å, 6 In (2 at 3.09, 2 at 3.12 and 2 at 3.14 Å) and 4 Zr at 3.14 Å [cuboctahedron]", "Zr": "6 In (2 at 3.07, 2 at 3.09 and 2 at 3.12 Å) and 6 Mg at 3.14 Å [cuboctahedron]", "In1": "4 Zr at 3.09 Å, 4 Mg at 3.12 Å and 4 In at 3.14 Å [cuboctahedron]", "In2": "8 Mg (4 at 3.09 and 4 at 3.14 Å) and 4 Zr at 3.12 Å [cuboctahedron]", "In3": "4 Zr at 3.07 Å, 4 Mg at 3.14 Å and 4 In at 3.14 Å [cuboctahedron]"}, "lowest_mixture_of_other_formulas": [{"formula": "MgZrIn2", "space_group": "P4/mmm", "share_of_atoms": 0.5, "formation_energy_eV_per_atom": -0.374, "structure_is_from": "Alexandria"}, {"formula": "Mg2ZrIn", "space_group": "P4/mmm", "share_of_atoms": 0.5, "formation_energy_eV_per_atom": -0.262, "structure_is_from": "Alexandria"}], "energy_above_that_mixture_meV_per_atom": -11}, "notes_on_the_results": {"notes": ["The crystal lies 9 meV per atom above another structure of this formula, one built by analogy with a form of Zr₂Zn₃Ga₃, in space group Pmmm too but with its atoms arranged differently. That structure has a formation energy of −0.338 eV per atom and 21.4 Å³ per atom, and is listed with 8 atoms in its primitive cell. On its own mesh of k-points, that structure's gap is zero in r²SCAN.", "The relaxed crystal is itself among the listed phases, one from Alexandria.", "No lower state came from starting with parallel or opposed spins."]}, "run_times": {"relaxation_and_ground_state": ["The learned potential PET-MAD, first guess at the structure, which DFT may not use (8 atoms): 11 s on 4 vCPUs (Intel Xeon).", "r²SCAN single point, 9 runs (8 atoms): from 7 s (180 k-points, light settings) to 20 s (180 k-points, spin-polarised, light settings) on 4 vCPUs (AMD EPYC), summing to 2.0 min.", "r²SCAN single point, 4 runs (16 atoms, spin-polarised, light settings): from 9 s (108 k-points) to 11 s (112 k-points) on 16 vCPUs (AMD EPYC), summing to 40 s.", "r²SCAN relaxation (8 atoms, 216 k-points, 5 steps): 10 s on 16 vCPUs (AMD EPYC).", "r²SCAN single point with band energies (8 atoms, 280 k-points, bands at 246 k-points): 10 s on 16 vCPUs (AMD EPYC).", "Together these used 25 vCPU-minutes."]}}